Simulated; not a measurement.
{"formula": "BaCrSeO6", "space_group": "C2", "property": "infrared spectrum", "method": {"name": "r²SCAN, from the harmonic vibrations at Γ and the Born charges, with those charges from Berry phases, and with the electronic permittivity in HSE06", "program": "dft", "known_error": "In our tests of r²SCAN on 200 measured infrared and Raman lines of 41 crystals, half of the frequencies were within 1.6% and nine in ten within 7%, soft ones worst, but no intensity was compared with a measurement; none of those tests was on a magnet."}, "notes": ["In our tests HSE06's electronic permittivity was 5% below the measured one in MnO, and 7 to 25% below PBEsol+U's in four oxides.", "By symmetry, the optical modes are 11A + 13B, seen in both Raman and infrared spectra.", "Only a few kinds of bond are examined in naming a mode's motion, so it may also stretch others.", "The magnetic order has less symmetry than the atoms, and the modes are averaged over its domains, so any splitting that it causes is left out.", "The lines are at their harmonic, transverse frequencies. Stability away from Γ wasn't calculated. Intensities are areas, averaged over directions and for a mole of the formula as it's written. A relative one has the largest as 100. Brackets give the direction of the field that is absorbed. Only the main shares of the kinetic energy are given.", "The remaining notes are on the crystal's structure and ground state.", "r²SCAN can choose the wrong magnetic order, or give one to a crystal that really has none."], "caution": "The crystal's structure or ground state is in some doubt; see the notes after the results.", "structure": {"cell": {"a": 5.05, "b": 8.49, "c": 5.776, "beta": 91.51}, "sites": [["Ba", "2a", 0, 0, 0], ["Cr", "2b", 0, 0.6727, 0.5], ["Se", "2b", 0, 0.3296, 0.5], ["O", "4c", 0.1106, 0.4887, 0.68], ["O", "4c", 0.183, 0.1935, 0.6797], ["O", "4c", 0.2078, 0.8007, 0.6839]], "relaxed_in": "r²SCAN", "starting_structure": "a calculated one from the Alexandria database"}, "values": {"infrared_active_lines": 24, "strongest_line_cm-1": 416, "its_intensity_km_per_mol": 1237, "total_intensity_km_per_mol": 6611, "highest_polar_longitudinal_frequency_cm-1": 761, "lines": [{"frequency_cm-1": 94, "symmetry": "A (∥ b)", "relative_intensity": 7, "raman_active": true, "kinetic_energy": "Ba 62%, O 18%"}, {"frequency_cm-1": 96, "symmetry": "B (⊥ b)", "relative_intensity": 3, "raman_active": true, "kinetic_energy": "Ba 61%, O 16%"}, {"frequency_cm-1": 127, "symmetry": "B (⊥ b)", "relative_intensity": 13, "raman_active": true, "kinetic_energy": "Ba 55%, O 31%"}, {"frequency_cm-1": 174, "symmetry": "B (⊥ b)", "relative_intensity": 11, "raman_active": true, "kinetic_energy": "O 95%"}, {"frequency_cm-1": 216, "symmetry": "B (⊥ b)", "relative_intensity": 13, "raman_active": true, "kinetic_energy": "Cr 52%, Se 41%"}, {"frequency_cm-1": 243, "symmetry": "A (∥ b)", "relative_intensity": 0, "raman_active": true, "kinetic_energy": "O 98%"}, {"frequency_cm-1": 267, "symmetry": "B (⊥ b)", "relative_intensity": 6, "raman_active": true, "kinetic_energy": "O 83%"}, {"frequency_cm-1": 304, "symmetry": "A (∥ b)", "relative_intensity": 2, "raman_active": true, "kinetic_energy": "O 100%"}, {"frequency_cm-1": 329, "symmetry": "B (⊥ b)", "relative_intensity": 68, "raman_active": true, "kinetic_energy": "O 66%, Cr 32%"}, {"frequency_cm-1": 361, "symmetry": "A (∥ b)", "relative_intensity": 42, "raman_active": true, "kinetic_energy": "O 78%, Cr 16%"}, {"frequency_cm-1": 372, "symmetry": "B (⊥ b)", "relative_intensity": 34, "raman_active": true, "kinetic_energy": "Se 46%, O 38%, Cr 16%"}, {"frequency_cm-1": 416, "symmetry": "B (⊥ b)", "relative_intensity": 100, "raman_active": true, "kinetic_energy": "O 89%"}, {"frequency_cm-1": 420, "symmetry": "A (∥ b)", "relative_intensity": 8, "raman_active": true, "kinetic_energy": "Se 49%, Cr 42%"}, {"frequency_cm-1": 467, "symmetry": "A (∥ b)", "relative_intensity": 35, "raman_active": true, "kinetic_energy": "O 97%"}, {"frequency_cm-1": 516, "symmetry": "A (∥ b)", "relative_intensity": 75, "raman_active": true, "kinetic_energy": "O 87%", "motion": "stretches Cr–O and Se–O"}, {"frequency_cm-1": 518, "symmetry": "B (⊥ b)", "relative_intensity": 11, "raman_active": true, "kinetic_energy": "O 71%, Cr 20%"}, {"frequency_cm-1": 539, "symmetry": "A (∥ b)", "relative_intensity": 29, "raman_active": true, "kinetic_energy": "O 91%"}, {"frequency_cm-1": 549, "symmetry": "B (⊥ b)", "relative_intensity": 2, "raman_active": true, "kinetic_energy": "O 98%", "motion": "stretches Se–O"}, {"frequency_cm-1": 588, "symmetry": "B (⊥ b)", "relative_intensity": 11, "raman_active": true, "kinetic_energy": "O 95%", "motion": "stretches Se–O"}, {"frequency_cm-1": 643, "symmetry": "A (∥ b)", "relative_intensity": 0, "raman_active": true, "kinetic_energy": "O 100%", "motion": "stretches Se–O and Cr–O"}, {"frequency_cm-1": 674, "symmetry": "B (⊥ b)", "relative_intensity": 44, "raman_active": true, "kinetic_energy": "O 74%", "motion": "stretches Cr–O and Se–O"}, {"frequency_cm-1": 700, "symmetry": "B (⊥ b)", "relative_intensity": 18, "raman_active": true, "kinetic_energy": "O 84%", "motion": "stretches Cr–O"}, {"frequency_cm-1": 710, "symmetry": "A (∥ b)", "relative_intensity": 0, "raman_active": true, "kinetic_energy": "O 96%"}, {"frequency_cm-1": 717, "symmetry": "A (∥ b)", "relative_intensity": 2, "raman_active": true, "kinetic_energy": "O 100%"}]}, "ground_state": {"method": "r²SCAN", "program": "dft", "energy_above_hull_meV_per_atom": 149, "magnetic_order": "antiferromagnetic"}, "notes_on_the_results": {"notes": ["The Born charges, as means over directions and each element's atoms, are 2.96 for Ba, 3.64 for Cr, 4.78 for Se and −1.90 for O. A line's dipole needn't follow from the mean Born charges, since their principal values run from 2.46 to 3.94 for Ba, from 2.11 to 4.87 for Cr, from 2.36 to 6.25 for Se and from −2.97 to −0.91 for O.", "The remaining notes are on the crystal's structure and ground state.", "Without a U, the gap in r²SCAN of a compound with moments on an open d shell can be several times too narrow."]}, "run_times": {"this_property": ["r²SCAN finite-difference Γ-point phonons with their ground state (18 atoms, 96 k-points, spin-polarised): 8.1 min on 16 vCPUs (AMD EPYC).", "r²SCAN single point with Berry-phase polarisation, 55 runs (18 atoms, 200 k-points, spin-polarised): 23 to 95 s each on 16 vCPUs, summing to 38 min.", "HSE06 single point (18 atoms, 45 k-points, spin-polarised): 2.2 min on 16 vCPUs (Intel Xeon).", "HSE06 DFPT permittivity and Born charges with their ground state (18 atoms, 45 k-points, further k-points of its own for the field's response, spin-polarised): 8.9 min on 32 vCPUs (Intel Xeon).", "Together these used 18 vCPU-hours."]}}